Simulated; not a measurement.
{"film": "amorphous In–Zn oxide (In:Zn = 5:1)", "defect": "one added H", "method": "Plane-wave PAW DFT in VASP 6.6.1, with the potentials In_d, Ga_d_GW, Zn, O and H, at 450 eV, in a periodic amorphous cell of about 72 metal atoms, made self-consistent at the one k-point (¼, ¼, ¼). Each run begins with a rough one in PBEsol, which in a charged cell gives a BRMIX warning, as it starts from neutral atoms. Every run is a single point at a structure that r²SCAN relaxed in our DFT code, in a cell that a learned potential had quenched. A defect's structure is a minimum from a search about one site. It needn't be the lowest there, nor its charge the stable one. The cell has one defect for about 100 O, and a uniform background cancels any charge. Its O are matched to the perfect film's by the least movement, which also names any vacant site, and a distance from the defect is from the nearest of that site and its H. The O K edge is the absorption of X-rays by one O's 1s electron, in the dipole approximation, as the mean of three polarisations. The cell is made self-consistent, without spin, with a whole 1s electron or half of one taken from that O and from the cell, in the meta-GGA r²SCAN or LAK. With that density held, the empty levels are found at four special k-points. A line's energy is its level, plus the cost in total energy of the whole hole in the same functional, plus one constant for each method, which puts crystalline ZnO's highest peak at 537.6 eV, the median of seven published spectra, which span 1.1 eV. Lines are Gaussians, 1 eV wide at half height, and there are no vibrations or excitations of a second electron. Everything is for 528 to 548 eV. The edge is where the cross-section first reaches 0.25 Mb, the mean energy is weighted by it, and a peak is a maximum that stands out by 3% of the highest. An initial-state shift is the depth of r²SCAN's 1s level with no hole, less the mean in the perfect cell. For that, the levels of the half of the atoms that lie furthest from the defect are aligned with the perfect cell's. The O is the hydroxyl's, or at a vacancy the one within 4 Å whose level the vacancy changes most, up or down. It's compared with the O at the same site of the perfect film. A film's spectrum would be the mean over all its O. The initial-state shifts aren't corrected for the charged defect's periodic images or background. In, Ga and Zn count as bonded to O within 2.65, 2.35 and 2.5 Å, and to H within 2.45, 2.2 and 2.25, and H to O within 1.3.", "film's_making": "The film is modelled by 7 cubic, periodic and stoichiometric cells of 174 atoms, with no surface and no hydrogen of their own. A learned potential cooled each from a melt, at 30 K/ps from 1,900 to 700 K, at no pressure. Most compositions were cooled more slowly, but those like this one then tend to crystallise. 1 more of this film's cells was dropped for beginning to crystallise. r²SCAN relaxed the cells to zero pressure, though a cube keeps a shear stress of about 1 GPa, and aged them: it put a vacancy (neutral, and +2) or a proton at each O, or a hydride beside each metal atom, relaxed, undid that and relaxed again, and kept any form that was over 0.04 eV lower with no O–O or metal–metal bond. A wider search can still find lower ones. A sputtered or ALD film isn't made so, and its structure may differ.", "known_errors": "At three sites in r²SCAN with a whole hole, a 3×3×3 mesh in place of the four k-points changed the cross-section by 1% on average, and moved the edge and peaks by at most 0.1 eV, though a faint peak can come or go. No larger cell was tried, and no second code has repeated a spectrum.", "lab_check": "Six measured peaks of crystalline β-Ga₂O₃, In₂O₃ and Mg(OH)₂ were compared with our nearest ones. On the scale that we had fixed beforehand, from the highest peaks of ZnO and MgO, r²SCAN's with a whole hole were 1.0 eV off on average, or 30% of the peaks' spacing, which misses our bar of 15%. That matched different peaks of MgO, so after seeing the spectra we set the scale here on ZnO alone. On it the miss is 0.5 eV (15%) with a whole hole in either functional, which is no fresh test. Half a hole does as well on the oxides, but gives no separate first peak in the hydroxide. The heights weren't checked, and we found no measured spectrum of a film like these or of a defect.", "series": "O K edges: added H atoms in amorphous In–Zn oxide (In:Zn = 5:1)", "cell": {"name": "cell 1, site 108", "atoms_with_no_defect": "In60 Zn12 O102", "side_Å": 13.3, "film's_density_g/cm³": 6.63}, "charge": "+1", "hydrogen_is": "a hydroxyl", "atoms_within_4_Å_of_the_defect_or_described_below,_by_their_numbers_in_this_cell,_xyz_in_Å": "H 174: 0.00 0.00 0.00; O 120: -0.32 0.94 0.08; O 95: -0.03 -1.86 -0.27; In 47: -0.19 1.29 -2.21; O 141: -1.03 -0.54 -2.38; In 32: -0.92 0.72 2.40; O 102: 0.66 -0.90 2.50; In 36: 1.16 2.64 0.24; O 76: 2.49 1.14 1.07; In 56: -0.53 -2.47 1.60; O 108: -2.21 -0.96 1.94; In 22: -1.71 -2.30 -1.48; In 31: 1.68 -2.80 -1.04; In 19: 2.75 -0.88 2.04; In 8: -3.56 0.25 0.72; O 168: 0.43 3.22 -1.71; O 166: 2.94 -2.27 0.46; O 90: 0.35 2.23 3.06; O 86: 1.70 1.27 -3.19; O 152: -2.70 1.89 2.05; O 112: -0.62 3.86 0.74; O 150: -3.67 -1.46 -0.56", "O": "atom 120", "is": "a hydroxyl's O", "neighbours_(and_how_many_O_each_metal_has)": "In at 2.26 Å (6 O), In at 2.32 Å (5 O), In at 2.41 Å (6 O); H at 0.990 Å", "from_the_defect_Å": 0.99, "in_the_perfect_film": "In at 2.12 Å (6 O), In at 2.15 Å (5 O), In at 2.18 Å (6 O)", "moved_from_there_Å": 0.26, "initial-state_shift_in_r²SCAN_eV": 0.99, "of_which_the_change_from_the_perfect_film_eV": 1.5, "absorption_in_the_perfect_film": {"cross-section_in_Mb_at_every_0.5_eV_from_528_eV": {"r²SCAN, whole hole": "0.00 0.00 0.00 0.01 0.04 0.13 0.32 0.55 0.74 0.99 1.10 0.91 0.64 0.48 0.41 0.42 0.48 0.55 0.62 0.68 0.67 0.64 0.67 0.65 0.60 0.55 0.48 0.42 0.39 0.33 0.28 0.27 0.29 0.32 0.33 0.32 0.33 0.35 0.38 0.40 0.38", "r²SCAN, half a hole": "0.00 0.00 0.01 0.04 0.09 0.19 0.35 0.51 0.71 1.01 1.23 1.11 0.84 0.61 0.52 0.54 0.59 0.65 0.73 0.79 0.77 0.78 0.80 0.79 0.77 0.70 0.62 0.57 0.49 0.39 0.33 0.33 0.35 0.38 0.38 0.38 0.37 0.40 0.43 0.43 0.42", "LAK, whole hole": "0.00 0.00 0.00 0.01 0.05 0.15 0.34 0.55 0.73 0.97 1.07 0.91 0.65 0.48 0.40 0.39 0.46 0.54 0.61 0.66 0.65 0.62 0.64 0.63 0.58 0.54 0.47 0.41 0.38 0.32 0.27 0.26 0.28 0.32 0.33 0.32 0.33 0.35 0.39 0.40 0.37"}, "peaks_in_eV_(and_Mb)": {"r²SCAN, whole hole": "532.9 (1.10), 537.7 (0.69), 539.1 (0.67)", "r²SCAN, half a hole": "533.1 (1.23), 538.9 (0.80)", "LAK, whole hole": "532.9 (1.08), 537.6 (0.66)"}, "edge_eV": {"r²SCAN, whole hole": 530.84, "r²SCAN, half a hole": 530.69, "LAK, whole hole": 530.8}, "mean_energy_eV": {"r²SCAN, whole hole": 538.06, "r²SCAN, half a hole": 538.12, "LAK, whole hole": 538.03}}, "absorption_with_the_defect": {"cross-section_in_Mb_at_every_0.5_eV_from_528_eV": {"r²SCAN, whole hole": "0.00 0.00 0.00 0.00 0.00 0.00 0.00 0.01 0.04 0.12 0.30 0.53 0.73 0.87 0.85 0.77 0.91 1.12 1.01 0.81 0.82 0.91 1.02 0.99 0.75 0.60 0.59 0.57 0.52 0.46 0.42 0.38 0.37 0.34 0.30 0.29 0.31 0.32 0.32 0.32 0.35", "r²SCAN, half a hole": "0.00 0.00 0.00 0.00 0.00 0.00 0.01 0.02 0.07 0.17 0.34 0.51 0.69 0.88 0.90 0.79 0.70 0.69 0.69 0.68 0.72 0.82 1.10 1.36 1.24 1.03 0.90 0.82 0.72 0.65 0.60 0.56 0.50 0.42 0.37 0.37 0.38 0.38 0.38 0.39 0.40", "LAK, whole hole": "0.00 0.00 0.00 0.00 0.00 0.00 0.00 0.01 0.03 0.11 0.26 0.49 0.70 0.87 0.92 0.86 1.00 1.16 0.97 0.75 0.75 0.85 0.97 0.96 0.74 0.58 0.57 0.56 0.53 0.47 0.42 0.38 0.36 0.34 0.31 0.29 0.30 0.32 0.32 0.31 0.34"}, "peaks_in_eV_(and_Mb)": {"r²SCAN, whole hole": "534.7 (0.89), 536.6 (1.12), 539.2 (1.04)", "r²SCAN, half a hole": "534.8 (0.91), 539.6 (1.36)", "LAK, whole hole": "534.9 (0.93), 536.5 (1.16), 539.2 (1.00)"}, "edge_eV": {"r²SCAN, whole hole": 532.88, "r²SCAN, half a hole": 532.75, "LAK, whole hole": 532.96}, "mean_energy_eV": {"r²SCAN, whole hole": 539.04, "r²SCAN, half a hole": 539.58, "LAK, whole hole": 539.03}}, "change_from_the_perfect_film_eV": {"edge": {"r²SCAN, whole hole": 2.04, "r²SCAN, half a hole": 2.06, "LAK, whole hole": 2.17}, "mean energy": {"r²SCAN, whole hole": 0.98, "r²SCAN, half a hole": 1.46, "LAK, whole hole": 1.0}}, "run_times": ["r²SCAN ground state, with core levels and field gradients, in VASP, 2 runs (174 to 175 atoms): 587 to 740 s each on 16 vCPUs (AMD EPYC).", "r²SCAN single point with a core hole, and its absorption at that density, in VASP, 2 runs (174 to 175 atoms): 1,345 to 2,207 s each on 16 vCPUs (AMD EPYC).", "r²SCAN single point with half a core hole, and its absorption at that density, in VASP, 2 runs (174 to 175 atoms): 1,274 to 1,544 s each on 16 vCPUs (AMD EPYC).", "LAK single point with a core hole, and its absorption at that density, in VASP, 2 runs (174 to 175 atoms): 2,250 to 2,283 s each on 16 vCPUs (AMD EPYC).", "LAK ground state, with core levels and field gradients, in VASP, 2 runs (174 to 175 atoms): 609 to 945 s each on 16 vCPUs (AMD EPYC, Intel Xeon)."]}